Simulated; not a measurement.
{"formula": "K3Na2SnP3", "space_group": "Cmce", "property": "refractive index and optical absorption", "method": {"name": "r²SCAN+rVV10 by independent particles, moved to HSE06's gap, without excitons, local fields, phonons or spin–orbit coupling", "program": "dft", "known_error": "In our tests on 54 crystals with direct gaps over 1.2 eV, it missed the refractive index measured below the gap by 3% on average, while Abbe numbers were about a quarter too high, and absorption near the edge was often only half the measured."}, "notes": ["The onsets share the error of HSE06's gap. In our tests on 150 semiconductors to which it gave 1 to 4 eV, HSE06 missed the measured gap by 0.3 eV on average, and was up to about 1 eV too narrow in ionic ones.", "The remaining notes are on the crystal's structure and ground state.", "The gap in r²SCAN+rVV10 is typically 20 to 30% too narrow, by our tests."], "caution": "Some of these results are doubtful; see the notes after them.", "values": {"refractive_index_at_long_wavelengths": 2.48, "electronic_permittivity": 6.15, "refractive_index_at_589_nm": 2.95, "refractive_index_at_589_nm_by_polarisation": {"along a": 3.02, "along b": 2.94, "along c": 2.9}, "birefringence_at_long_wavelengths": 0.09, "birefringence_at_589_nm": 0.114, "abbe_number": null, "onset_of_direct_absorption_at_1_per_μm_eV": 1.95, "onset_above_band_gap_eV": 0.12, "onset_of_direct_absorption_at_10_per_μm_eV": 2.42, "direct_absorption_at_589_nm_per_μm": 2.7, "efficiency_of_an_ideal_solar_cell_0.5_μm_thick_by_direct_absorption_percent": 22.2}, "structure": {"cell": {"a": 19.827, "b": 6.617, "c": 14.904}, "sites": [["K", "8f", 0, 0.2359, 0.1802], ["K", "16g", 0.1673, 0.228, 0.8239], ["Na", "8d", 0.0808, 0, 0], ["Na", "8d", 0.2446, 0, 0], ["Sn", "8d", 0.4114, 0, 0], ["P", "8f", 0, 0.2043, 0.407], ["P", "16g", 0.1583, 0.2205, 0.604]], "relaxed_in": "r²SCAN+rVV10", "starting_structure": "a calculated one from the Materials Project"}, "ground_state": {"method": "r²SCAN+rVV10", "program": "dft", "energy_above_hull_meV_per_atom": 0, "magnetic_order": "none"}, "notes_on_the_results": {"notes": ["Every transition is moved up by 0.35 eV, which makes the least direct gap 1.84 eV, as in HSE06. That is also its band gap, to within 0.02 eV.", "The transition across r²SCAN+rVV10's least direct gap, at Γ, is forbidden or nearly so: its Kane energy 2|p|²/m is under 0.01 eV. The first transition at that point whose mean Kane energy is 1 eV or more lies 0.07 eV higher.", "Some polarisation reaches 1 per μm at 1.90 eV, and at 2.11 eV all of them do, a spread of 0.21 eV. By axis, it is first reached at 1.90 eV along a, 1.95 eV along b and 2.11 eV along c.", "Up to 9 eV, the mean ε₂, smoothed by 0.1 eV, has peaks of 9.7 at 4.3 eV and 10 at 5.3 eV.", "Light of 589 nm lies above the direct gap, so the index there is the real part of a complex one, which we haven't tested and which can change fast with the wavelength. The mean index rises by 0.3243 from 656 to 486 nm, for an Abbe number of 6.0, which doesn't count, since the crystal absorbs at or near those wavelengths.", "Sunlight (AM1.5G) offers 18.9 mA/cm² above the band gap of 1.83 eV, of which a film 500 nm thick on a mirror, with no reflection at its front, absorbs 15.8. With only the radiative loss of a perfect absorber with that gap, a film's efficiency would be 22.2%."]}, "run_times": {"this_property": ["HSE06 single point with band energies (36 atoms, 6 k-points, bands at 5 k-points): 27 s on 32 vCPUs (AMD EPYC).", "r²SCAN+rVV10 single point with independent-particle optics (36 atoms, 24 k-points, 12-point k-mesh for the optics, 322 bands, k·p interpolation between the k-points): 69 s on 16 vCPUs (AMD EPYC).", "r²SCAN+rVV10 single point with independent-particle optics (36 atoms, 24 k-points, 1 k-point for the optics, 55 empty bands): 46 s on 16 vCPUs (AMD EPYC).", "Together these used 45 vCPU-minutes."]}}